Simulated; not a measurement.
{"formula": "Sr4Y3F17", "space_group": "P1", "property": "band gap", "method": {"name": "HSE06, without phonons or spin–orbit coupling, but for the values that name the coupling", "program": "dft"}, "notes": ["Coordinates of k are in the reciprocal axes of the conventional cell."], "values": {"band_gap_eV": 8.76, "gap_type": "direct", "valence_top_at": "Γ", "conduction_bottom_at": "Γ", "least_direct_gap_eV": 8.76, "band_gap_with_spin_orbit_eV": 8.76}, "structure": {"cell": {"a": 8.978, "b": 8.976, "c": 9.016, "alpha": 73.23, "beta": 72.82, "gamma": 73.05}, "sites": [["Sr", "1a", 0, 0, 0], ["Sr", "1a", 0.0421, 0.6352, 0.7751], ["Sr", "1a", 0.1974, 0.9481, 0.3508], ["Sr", "1a", 0.2472, 0.5878, 0.1515], ["Sr", "1a", 0.3493, 0.2048, 0.9389], ["Sr", "1a", 0.4107, 0.8445, 0.7319], ["Sr", "1a", 0.5708, 0.1627, 0.3035], ["Sr", "1a", 0.6096, 0.7957, 0.094], ["Y", "1a", 0.1482, 0.2884, 0.574], ["Y", "1a", 0.4803, 0.5147, 0.4988], ["Y", "1a", 0.6879, 0.4384, 0.883], ["Y", "1a", 0.7679, 0.0571, 0.6521], ["Y", "1a", 0.8336, 0.7247, 0.4271], ["Y", "1a", 0.9097, 0.3739, 0.2107], ["F", "1a", 0.0464, 0.818, 0.2578], ["F", "1a", 0.0543, 0.5539, 0.4942], ["F", "1a", 0.088, 0.1583, 0.1309], ["F", "1a", 0.1083, 0.3138, 0.3345], ["F", "1a", 0.1329, 0.4438, 0.0145], ["F", "1a", 0.1679, 0.7595, 0.9035], ["F", "1a", 0.2192, 0.1092, 0.7864], ["F", "1a", 0.267, 0.4113, 0.688], ["F", "1a", 0.2809, 0.7298, 0.5865], ["F", "1a", 0.2965, 0.9083, 0.0437], ["F", "1a", 0.3277, 0.07, 0.4939], ["F", "1a", 0.3522, 0.3875, 0.3921], ["F", "1a", 0.3783, 0.6889, 0.2955], ["F", "1a", 0.4411, 0.0403, 0.1788], ["F", "1a", 0.4712, 0.3531, 0.0613], ["F", "1a", 0.504, 0.5179, 0.7362], ["F", "1a", 0.5087, 0.6479, 0.9654], ["F", "1a", 0.5591, 0.2464, 0.5791], ["F", "1a", 0.5566, 0.979, 0.8313], ["F", "1a", 0.5845, 0.7324, 0.4179], ["F", "1a", 0.6387, 0.4515, 0.2693], ["F", "1a", 0.6549, 0.9412, 0.5279], ["F", "1a", 0.6966, 0.21, 0.8292], ["F", "1a", 0.7531, 0.6521, 0.6962], ["F", "1a", 0.7804, 0.4611, 0.4783], ["F", "1a", 0.7592, 0.9262, 0.2084], ["F", "1a", 0.795, 0.2515, 0.0802], ["F", "1a", 0.8162, 0.5517, 0.9931], ["F", "1a", 0.8422, 0.1568, 0.3865], ["F", "1a", 0.8519, 0.8825, 0.8693], ["F", "1a", 0.9158, 0.6215, 0.2082], ["F", "1a", 0.9506, 0.8528, 0.553], ["F", "1a", 0.9543, 0.3621, 0.7789], ["F", "1a", 1.0025, 0.1087, 0.626]], "relaxed_in": "r²SCAN", "starting_structure": "a guess, made by putting other elements into another crystal's structure, and relaxing or resizing it with learned potentials"}, "ground_state": {"method": "r²SCAN", "program": "dft", "energy_above_hull_meV_per_atom": 0, "band_gap_eV": 7.34, "magnetic_order": "none"}, "notes_on_the_results": {"notes": ["The valence bands are as high at the zone-boundary point k = (0.5, 0, 0), to within 0.01 eV.", "Spin–orbit coupling doesn't change the gap in r²SCAN on this structure, and so is taken not to change HSE06's."], "on_the_method": {"known_error": "In our tests on 19 halides to which it gave over 6 eV, HSE06 was 2 eV narrower than the measured gap on average."}}, "run_times": {"this_property": ["HSE06 single point with band energies (48 atoms, 12 k-points, bands at 6 k-points): 49 s on 32 vCPUs (AMD EPYC).", "r²SCAN+SOC single point with band energies (48 atoms, 3×3×3 k-mesh, with a search for the band edges over many further k-points): 6.9 min on 16 vCPUs (AMD EPYC).", "Together these used 2.3 vCPU-hours.", "Of these, the runs added for a study of the band edges with spin–orbit coupling (methods run: r²SCAN+SOC) used 1.8 vCPU-hours.", "A calculation may also rest on runs that weren't added for it."]}}